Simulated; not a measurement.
{"formula": "SrCu2Sb2O4Se2", "space_group": "I4/mmm", "property": "Bader charges", "method": {"name": "r²SCAN+rVV10, with Bader's analysis of the density", "program": "our DFT code", "known_error": "In our tests on over 100 crystals, our DFT code's and VASP's mean charges of an element differed by 0.01 e in the median, and by about 0.3 e at most, in perchlorates, where our DFT code's match a calculation with all the electrons."}, "notes": ["A Bader charge is not an oxidation state: in a salt it's usually smaller, and in an alloy it also counts how the atoms share the space.", "Our own script averages the atoms' charges, and gives any maximum of the density on a bond between two like atoms of a non-metal or metalloid to those atoms.", "Electrons between the atoms, as in an electride, count as an atom's unless the density has a maximum there.", "The values leave out spin–orbit coupling."], "values": {"mean_charges_e": {"Sr": 1.61, "Cu": 0.43, "Sb": 1.95, "O": -1.32, "Se": -0.53}, "mean_basin_volumes_Å3": {"Sr": 15.5, "Cu": 12.5, "Sb": 19.1, "O": 13.8, "Se": 25.8}}, "structure": {"cell": {"a": 3.765, "c": 26.177}, "sites": [["Sr", "2a", 0, 0, 0], ["Cu", "4d", 0, 0.5, 0.25], ["Sb", "4e", 0, 0, 0.4018], ["O", "8g", 0, 0.5, 0.064], ["Se", "4e", 0, 0, 0.1919]], "relaxed_in": "r²SCAN+rVV10", "starting_structure": "a calculated one from the Alexandria database"}, "ground_state": {"method": "r²SCAN+rVV10", "program": "our DFT code", "energy_above_hull_meV_per_atom": 105, "magnetic_order": "none"}, "run_times": {"this_property": ["Our DFT code, r²SCAN+rVV10 single point with Bader charges (11 atoms, 484 k-points): 52 s on 4 vCPUs (Intel Xeon)."]}}